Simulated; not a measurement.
{"formula": "Na3Al(HPO4)(PO4)(OH)", "space_group": "C2/m", "property": "elastic stiffness", "method": {"name": "r²SCAN, from the stresses under strains of about 1% with the atoms relaxed, at 0 K", "program": "dft", "known_error": "In our tests of r²SCAN on semiconductors and insulators without moments, the bulk modulus was typically 6% from the measured one (167 crystals), and the shear modulus 4%, mostly too high (57)."}, "notes": ["The constants are the independent ones, in Voigt's notation, with x along a and y in the plane of a and b.", "The first three moduli are a polycrystal's, as Hill's means of Reuss's and Voigt's bounds, and they give the sound speeds and the Debye temperature. The hydrostatic bulk modulus is a single crystal's, in the limit of zero pressure. The minimum conductivity is Cahill's estimate of what vibrations alone would carry in the same solid fully disordered, at high temperature, and isn't the crystal's.", "An elastically stable crystal can still have unstable vibrations.", "The remaining notes are on the crystal's structure and ground state.", "The gap in r²SCAN is typically 20 to 30% too narrow, by our tests."], "structure": {"cell": {"a": 15.23, "b": 7.046, "c": 7.018, "beta": 96.65}, "sites": [["Na", "4e", 0.25, 0.25, 0], ["Na", "4h", 0, 0.2349, 0.5], ["Na", "4i", 0.3874, 0, 0.7866], ["Al", "4f", 0.25, 0.25, 0.5], ["H", "4i", 0.0612, 0, 0.8971], ["H", "4i", 0.1916, 0, 0.6789], ["P", "4i", 0.1201, 0, 0.207], ["P", "4i", 0.3782, 0, 0.2752], ["O", "4i", 0.0264, 0, 0.2604], ["O", "4i", 0.1197, 0, 0.9791], ["O", "4i", 0.2414, 0, 0.6059], ["O", "4i", 0.3338, 0, 0.0697], ["O", "4i", 0.4781, 0, 0.2876], ["O", "8j", 0.1511, 0.321, 0.6163], ["O", "8j", 0.1715, 0.1799, 0.2733]], "relaxed_in": "r²SCAN", "starting_structure": "a calculated one from the Materials Project"}, "values": {"bulk_modulus_GPa": 66.5, "shear_modulus_GPa": 35.2, "young_modulus_GPa": 89.7, "poisson_ratio": 0.28, "elastically_stable": true, "elastic_constants_GPa": {"C11": 118, "C12": 39.6, "C13": 48.4, "C22": 143, "C23": 42.0, "C33": 87.6, "C44": 35.8, "C55": 42.5, "C66": 30.9, "C15": 6.6, "C25": 3.1, "C35": 1.6, "C46": -6.1}, "density_g_per_cm3": 2.7, "hydrostatic_bulk_modulus_GPa": 65.4, "bulk_modulus_bounds_GPa": [65.4, 67.6], "shear_modulus_bounds_GPa": [34.0, 36.4], "universal_anisotropy_index": 0.39, "bulk_over_shear_modulus": 1.89, "young_moduli_along_x_y_z_GPa": [88.1, 120, 62.6], "linear_compressibilities_along_x_y_z_per_TPa": [4.33, 3.68, 7.28], "longitudinal_sound_speed_km_per_s": 6.48, "transverse_sound_speed_km_per_s": 3.61, "mean_sound_speed_km_per_s": 4.02, "debye_temperature_K": 538, "minimum_lattice_thermal_conductivity_W_per_m_K": 1.5}, "ground_state": {"method": "r²SCAN", "program": "dft", "energy_above_hull_meV_per_atom": 0, "magnetic_order": "none"}, "run_times": {"this_property": ["r²SCAN relaxation in a fixed cell for the elastic constants, 9 runs (34 atoms, 48 k-points): from 10 s (2 steps) to 33 s (6 steps) on 16 vCPUs (AMD EPYC), summing to 3.5 min."]}}